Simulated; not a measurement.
{"formula": "V6O11", "space_group": "P-1", "property": "relaxed structure and formation energy", "method": {"name": "r²SCAN", "program": "dft", "known_error": "On oxides and halides in our tests, it missed measured formation enthalpies by 0.07 eV per atom and volumes by 1% on average. Its competing phases and elements may have used one too. Put on one zero, their energies agreed within 0.13 meV per atom in nine of ten, but about one magnetic run in fifty ended in another state."}, "notes": ["A learned potential took the relaxation's first steps, and DFT finished it. No distortion of lower symmetry was looked for, except any that an order of spins or orbitals brings, so the crystal may be unstable against one.", "The hull is built from a list of measured and predicted phases of these elements, in the same method. Most of those were relaxed by a learned potential and then loosely by DFT, which in a few left the potential's cell as it was.", "In our tests the cohesive energies of 22 transition metals missed by 0.4 eV per atom on average, and a compound carries its elements' errors in proportion.", "The states at the Fermi level are averaged over about 0.1 eV.", "A label such as V1 counts that element's sites, in the structure's order.", "The formation energy is relative to bcc V and O₂ molecules.", "Without a U, r²SCAN can turn an insulating oxide or halide with moments into a metal.", "r²SCAN can give a metal moments that are too large, or that the real one lacks, and can choose the wrong order."], "caution": "Some of these results are doubtful; see the notes after them.", "structure": {"cell": {"a": 5.475, "b": 6.964, "c": 9.569, "alpha": 89.76, "beta": 79.42, "gamma": 71.17}, "sites": [["V", "2i", 0.1789, 0.2991, 0.0638], ["V", "2i", 0.1902, 0.7977, 0.061], ["V", "2i", 0.2484, 0.3557, 0.4106], ["V", "2i", 0.2137, 0.865, 0.4149], ["V", "2i", 0.312, 0.9315, 0.7553], ["V", "2i", 0.2987, 0.4249, 0.7487], ["O", "2i", 0.0092, 0.5965, 0.1086], ["O", "2i", 0.0458, 0.9228, 0.2444], ["O", "2i", 0.1044, 0.1461, 0.4701], ["O", "2i", 0.1223, 0.4814, 0.6091], ["O", "2i", 0.1887, 0.7013, 0.8551], ["O", "2i", 0.2134, 0.0405, 0.9672], ["O", "2i", 0.3341, 0.2428, 0.2135], ["O", "2i", 0.3658, 0.5802, 0.3473], ["O", "2i", 0.3989, 0.8029, 0.5742], ["O", "2i", 0.4453, 0.1371, 0.7032], ["O", "2i", 0.4837, 0.321, 0.9319]], "relaxed_in": "r²SCAN", "before_relaxation": {"source": "a calculated one from the Materials Project", "space_group": "P-1", "cell": {"a": 5.459, "b": 7.004, "c": 9.594, "alpha": 89.96, "beta": 79.54, "gamma": 70.87}, "sites": [["V", "2i", 0.1772, 0.302, 0.0674], ["V", "2i", 0.1798, 0.8019, 0.0637], ["V", "2i", 0.2247, 0.3644, 0.4184], ["V", "2i", 0.2291, 0.8635, 0.415], ["V", "2i", 0.3078, 0.9266, 0.7562], ["V", "2i", 0.3209, 0.4165, 0.755], ["O", "2i", 0.0081, 0.5967, 0.1093], ["O", "2i", 0.0541, 0.9232, 0.2464], ["O", "2i", 0.0991, 0.144, 0.4719], ["O", "2i", 0.1307, 0.4804, 0.6094], ["O", "2i", 0.1866, 0.7006, 0.8551], ["O", "2i", 0.2101, 0.043, 0.968], ["O", "2i", 0.3354, 0.2416, 0.2131], ["O", "2i", 0.3584, 0.5763, 0.3484], ["O", "2i", 0.4103, 0.7994, 0.5741], ["O", "2i", 0.4373, 0.1344, 0.7036], ["O", "2i", 0.4824, 0.3191, 0.9336]]}}, "values": {"formation_energy_eV_per_atom": -2.664, "energy_above_hull_meV_per_atom": 0, "cohesive_energy_eV_per_atom": 6.15, "band_gap_eV": 0.0, "states_at_fermi_level_per_eV_per_atom": 0.27, "unenhanced_sommerfeld_coefficient_mJ_per_K2_per_mol_of_atoms": 0.63, "density_g_per_cm3": 4.72, "volume_Å3_per_atom": 9.97, "magnetic_order": "ferromagnetic", "kind_of_order_is_decided_in_this_method": true, "net_moment_μB_per_formula_unit": 8.0, "dimensions_of_bonding": 3, "is_polar": false, "nearest_neighbours_Å": {"V–O": 1.72}, "neighbours": {"V1, V2, V3, V4, V5 and V6": "6 O at 1.72 to 2.20 Å [VO₆ octahedron, uneven bonds, angles 76 to 108°]", "O1": "4 V at 1.97 to 2.11 Å", "O2, O3, O7, O8, O9 and O10": "3 V at 1.78 to 2.00 Å", "O4": "3 V (1 at 1.76, 1 at 2.00 and 1 at 2.02 Å)", "O5 and O6": "4 V at 1.94 to 2.20 Å", "O11": "3 V (1 at 1.72, 1 at 1.95 and 1 at 2.19 Å, the nearest two 127° apart)"}, "shortest_distances_of_other_pairs_Å": {"V–V": 2.73}, "lowest_mixture_of_other_formulas": [{"formula": "V7O13", "space_group": "P-1", "share_of_atoms": 0.588, "formation_energy_eV_per_atom": -2.659, "structure_is_from": "the Materials Project"}, {"formula": "V5O9", "space_group": "P-1", "share_of_atoms": 0.412, "formation_energy_eV_per_atom": -2.67}], "energy_above_that_mixture_meV_per_atom": 0}, "measured": ["Measured: formation enthalpy -4099 kJ/mol (powder, 298.15 K, combustion calorimetry).", "Measured: formation enthalpy -4096.8 kJ/mol (298 K).", "Measured: volume 10.00 Å³/atom (diffraction)."], "notes_on_the_results": {"notes": ["Learned potentials relaxed some other structures of this formula and put them higher, and DFT didn't calculate them, so one may still be lower. The nearest is in space group Cmcm, and is estimated to lie about 45 meV per atom higher.", "The relaxed crystal is itself among the listed phases, one from the Materials Project, and the Materials Project or the COD lists a sample in its space group."]}, "run_times": {"relaxation_and_ground_state": ["The learned potential PET-OMat, first guess at the structure, which DFT may not use (34 atoms): 10 s on 4 vCPUs (AMD EPYC).", "r²SCAN single point, 59 runs: from 11 s (34 atoms, 90 k-points, light settings) to 3.8 min (68 atoms, 160 k-points, spin-polarised) on 16 vCPUs (AMD EPYC), summing to 51 min.", "r²SCAN relaxation, 6 runs (spin-polarised): from 2.2 min (68 atoms, 64 k-points, 7 steps) to 5.5 min (34 atoms, 140 k-points, 10 steps) on 16 vCPUs (AMD EPYC), summing to 22 min.", "r²SCAN single point with band energies, 3 runs (34 atoms, 320 k-points, spin-polarised): from 97 s (bands at 60 k-points) to 2.5 min (bands at 197 k-points) on 16 vCPUs (AMD EPYC), summing to 6.2 min.", "Together these used 21 vCPU-hours."]}}